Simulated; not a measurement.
{"formula": "AgCuCrF6", "space_group": "C2/c", "property": "surface energy and band edges", "of": {"face": "(1 1 0)", "termination": "Cu (out of CuCrF), with 2 F (out of 3 F) at 0.18 Å, F (out of 3 F) at 1.36 Å, CrF (out of CuCrF) at 1.54 Å and F at 2.90 Å beneath it as cut"}, "method": {"name": "r²SCAN+U (U = 1 eV on Cr) on a slab, with HSE06 for the band edges that are marked so", "program": "dft", "known_error": "Magnets with a gap are untested, and on ten faces of other crystals ionisation energies were on average 0.8 eV too low in r²SCAN and 0.4 eV off in HSE06, and up to 1.7 and 1.1 too low. No slab in those tests had a U."}, "notes": ["The slab was started in the crystal's magnetic order, and no other was tried at the face.", "The band edges are the crystal's own, and leave out the face's states in the gap.", "The moments are sizes, for each element's outermost atoms, however deep those lie. Each is within a sphere whose radius is about 0.4 of its atom's shortest bond, so a change in that bond at the face changes the value by that alone.", "The cut isn't flat, but goes round some atoms.", "The cut breaks 7.5 Ag–F (2.48 to 2.51 Å) and 7.5 Cu–F (1.94 to 2.25 Å) bonds per nm², for the two new faces together.", "With a U, the d or f electrons at a face may have several states, and no other was sought.", "The slab is bare and stoichiometric. A learned potential (PET-OMat) chose its cut and starting positions, from which r²SCAN+U relaxed it, with its middle held. A reconstruction may have been missed.", "The remaining notes are on the crystal's structure and ground state.", "r²SCAN+U can choose the wrong magnetic order, or give one to a crystal that really has none."], "caution": "Some of these results are doubtful; see the notes after them.", "values": {"surface_energy_J_per_m2": 0.49, "ionisation_energy_eV": 6.02, "electron_affinity_eV": 5.15, "ionisation_energy_hse06_eV": 5.98, "electron_affinity_hse06_eV": 2.75, "gap_at_face_eV": 0.22, "empty_surface_states_below_conduction_bottom_eV": 0.64, "tensile_surface_stress_averaged_over_directions_N_per_m": 0.1, "outer_atoms_move_out_from_slab_middle_A": {"Cu": -0.37}, "moment_within_spheres_of_topmost_atoms_μB": {"Cu": 0.6, "Cr": 2.38}, "their_moment_within_spheres_in_the_crystal_μB": {"Cu": 0.75, "Cr": 2.38}}, "structure": {"cell": {"a": 5.418, "b": 8.833, "c": 10.276, "beta": 91.46}, "sites": [["Ag", "4a", 0, 0, 0], ["Cu", "4e", 0, 0.3308, 0.25], ["Cr", "4e", 0, 0.6667, 0.25], ["F", "8f", 0.1281, 0.4981, 0.3534], ["F", "8f", 0.1485, 0.1889, 0.8613], ["F", "8f", 0.1936, 0.1778, 0.342]], "relaxed_in": "r²SCAN+U (U = 1 eV on Cr)", "starting_structure": "a calculated one from the Alexandria database", "slab": {"atoms": 180, "thickness_A": 23.1, "surface_cell": {"a": 10.28, "b": 10.36, "gamma": 90.8}}}, "ground_state": {"method": "r²SCAN+U", "program": "dft", "energy_above_hull_meV_per_atom": 34, "magnetic_order": "antiferromagnetic"}, "notes_on_the_results": {"notes": ["HSE06 changes the step in potential across the face by 1.1 eV, far more than usual, so its band edges are less sure.", "The remaining notes are on the crystal's structure and ground state.", "The crystal's relaxation began in space group P-31c with 18 atoms in the primitive cell, and didn't keep that symmetry.", "The crystal has moments on Cu, which has no U, and in our tests on such compounds the gap in r²SCAN+U was typically a third of HSE06's."]}, "run_times": {"this_property": ["The learned potential PET-OMat, first guess at the structure, which DFT may not use (36 atoms): 10 s on 4 vCPUs (AMD EPYC).", "The learned potential PET-OMat, screening and relaxations of candidate slabs, 6 runs: from 8 s (at most 96 atoms) to 14 min (at most 191 atoms, 10 faces) on 16 vCPUs, summing to 24 min.", "r²SCAN+U relaxation in a fixed cell, 6 runs (spin-polarised, cell with vacuum): from 3.5 min (72 atoms, 15 k-points, 11 steps) to 15 min (180 atoms, 9 k-points, 6 steps) on 16 vCPUs (AMD EPYC), summing to 48 min.", "r²SCAN+U relaxation in a fixed cell, 2 runs (180 atoms, 16 k-points, spin-polarised, cell with vacuum): 16 min (8 steps) and 19 min (5 steps) on 32 vCPUs.", "r²SCAN+U single point, 11 runs (spin-polarised): from 49 s (36 atoms, 72 k-points) to 9.8 min (108 atoms, 30 k-points, cell with vacuum) on 16 vCPUs (AMD EPYC), summing to 36 min.", "r²SCAN+U single point, 2 runs (180 atoms, spin-polarised, cell with vacuum): 13 min (30 k-points) and 14 min (36 k-points) on 32 vCPUs (AMD EPYC).", "r²SCAN+U single point with band energies, 2 runs (180 atoms, bands at 14 k-points, spin-polarised, cell with vacuum): 15 min (30 k-points) and 19 min (36 k-points) on 32 vCPUs (AMD EPYC).", "r²SCAN+U single point with band energies, 2 runs (36 atoms, bands at 1 k-point, spin-polarised): 18 s (16 k-points) and 29 s (54 k-points) on 16 vCPUs (AMD EPYC).", "HSE06 single point with band energies (36 atoms, 16 k-points, bands at 1 k-point, spin-polarised): 78 s on 32 vCPUs (AMD EPYC).", "HSE06 single point, 2 runs (108 atoms, 4 k-points, spin-polarised, cell with vacuum): 15 to 17 min each on 16 vCPUs (AMD EPYC).", "Together these used 90 vCPU-hours.", "These runs were for 4 cuts of its faces together."]}}